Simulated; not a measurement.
{"formula": "Au3Sn3Sb", "space_group": "P2_1/m", "property": "electric field gradients and quadrupole couplings", "method": {"name": "r²SCAN", "program": "dft", "known_error": "These runs use's own PAW data, which differ from the ground state's."}, "notes": ["The gradients are for atoms at rest. Vzz is the tensor's principal value of largest size. A coupling is the size of eQVzz/h, for the isotope's tabulated quadrupole moment Q (Stone, IAEA, INDC(NDS)-0833, 2021). A site's number counts its element's sites in the structure's order.", "Spin–orbit coupling is left out, which can move the gradients at and beside Au, Sn and Sb. In our tests it moved some heavy elements' by next to nothing, and Bi's in Bi₂Se₃ by over half."], "caution": "Some of these results are doubtful; see the notes after them.", "structure": {"cell": {"a": 7.707, "b": 5.309, "c": 8.86, "beta": 101.65}, "sites": [["Au", "2e", 0.0584, 0.25, 0.1878], ["Au", "2e", 0.5995, 0.25, 0.6007], ["Au", "2e", 0.684, 0.25, 0.1362], ["Sn", "2e", 0.4115, 0.25, 0.3032], ["Sn", "2e", 0.4228, 0.25, 0.8617], ["Sn", "2e", 0.8601, 0.25, 0.8817], ["Sb", "2e", 0.9045, 0.25, 0.4502]], "relaxed_in": "r²SCAN", "starting_structure": "a calculated one from the Alexandria database"}, "values": {"sites": {"Au1": {"Vzz_1e21_V_per_m2": -16.2, "asymmetry": 0.04, "Vzz_axis": "at 29° to its shortest bond (to Sn)", "isotope": "197Au", "quadrupole_coupling_size_MHz": 214, "highest_NQR_line_MHz": 107}, "Au2": {"Vzz_1e21_V_per_m2": -10.4, "asymmetry": 0.41, "Vzz_axis": "at 41° to its shortest bond (to Sn)", "isotope": "197Au", "quadrupole_coupling_size_MHz": 137, "highest_NQR_line_MHz": 70.4}, "Au3": {"Vzz_1e21_V_per_m2": 8.26, "asymmetry": 0.44, "Vzz_axis": "along b", "isotope": "197Au", "quadrupole_coupling_size_MHz": 109, "highest_NQR_line_MHz": 56.3}, "Sn1": {"Vzz_1e21_V_per_m2": -5.63, "asymmetry": 0.98}, "Sn2": {"Vzz_1e21_V_per_m2": 7.43, "asymmetry": 0.57}, "Sn3": {"Vzz_1e21_V_per_m2": -7.34, "asymmetry": 0.16}, "Sb": {"Vzz_1e21_V_per_m2": 13.9, "asymmetry": 0.61, "isotope": "121Sb", "quadrupole_coupling_size_MHz": 182, "highest_NQR_line_MHz": 51.4}}}, "ground_state": {"method": "r²SCAN", "program": "dft", "energy_above_hull_meV_per_atom": 100, "magnetic_order": "none"}, "notes_on_the_results": {"notes": ["By Löwdin's projections in the DFT code, Au1's d orbitals hold 9.64 electrons, and dxy + dx²−y² − (dxz + dyz)/2 − dz² is 0.00, with z along the axis of Vzz; Au2's d orbitals hold 9.63 electrons, and dxy + dx²−y² − (dxz + dyz)/2 − dz² is +0.03, with z along the axis of Vzz; Au3's d orbitals hold 9.59 electrons, and dxy + dx²−y² − (dxz + dyz)/2 − dz² is −0.01, with z along the axis of Vzz. These counts move charge from anions to cations, so they compare only between sites with like neighbours, and to about 0.03 electron. A positive imbalance makes Vzz more positive, but uneven p orbitals, which aren't counted, often outweigh it.", "The gradient at Au1, Au2 and Au3 is less sure than the known error says. Those of linear gold(I) were 11 to 38% too small, and those of square-planar gold(III) up to 1.9 mm/s off, most of all where the measured one is near zero.", "At Sn1, Sn2, Sn3 and Sb, a coarser mesh of k-points may change the gradient by up to a quarter, or by 0.04 × 10²¹ V/m² where it is small.", "Where the asymmetry is near 1, Vzz's sign and axis say little."]}, "run_times": {"this_property": ["r²SCAN single point with electric field gradients (14 atoms, 504 k-points): 39 s on 16 vCPUs (Intel Xeon).", "r²SCAN single point with electric field gradients on a coarser k-mesh as a check (14 atoms, 252 k-points): 1.9 min on 4 vCPUs (Intel Xeon).", "r²SCAN single point (14 atoms, 252 k-points): 16 s on 16 vCPUs (AMD EPYC).", "Together these used 22 vCPU-minutes."]}}